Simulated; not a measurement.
{"formula": "Sc2FeRh", "space_group": "P4/mmm", "property": "relaxed structure and formation energy", "method": {"name": "r²SCAN", "program": "dft", "known_error": "On magnetic metals in our tests, it missed measured formation enthalpies by 0.08 eV per atom and volumes by 2% on average. Its competing phases and elements may have used any of our builds. Put on one zero, their energies agreed within 0.13 meV per atom in nine of ten, but about one magnetic run in fifty ended in another state."}, "notes": ["A learned potential took the relaxation's first steps, and DFT finished it. No distortion of lower symmetry was looked for, except any that an order of spins or orbitals brings, so the crystal may be unstable against one.", "The hull is built from a list of measured and predicted phases of these elements, in the same method. Most of those were relaxed by a learned potential and then loosely by DFT, which in a few left the potential's cell as it was.", "In our tests the cohesive energies of 22 transition metals missed by 0.4 eV per atom on average, and a compound carries its elements' errors in proportion.", "The states at the Fermi level are averaged over about 0.1 eV.", "The formation energy is relative to hcp Sc (ferromagnetic in r²SCAN, unlike the real metal; the moments lower that metal by about 40 meV per Sc atom), ferromagnetic bcc Fe and fcc Rh.", "r²SCAN puts the magnetic metals Cr, Fe and Co too low in energy beside many of their compounds, so one that has been made can seem unstable, most of all where that element is among its competing phases. In our tests, the formation energies of CoSb, Co₂P, Zr₂Co, HfCo₂, FeGe, FeSi and Cr₃Si lay about 0.1 to 0.2 eV per atom above measured ones, but those of Pt's alloys with Cr or Fe (CrPt₃, FePt, FePt₃ and Fe₃Pt) lay about as far below.", "r²SCAN can give a metal moments that are too large, or that the real one lacks, and can choose the wrong order."], "structure": {"cell": {"a": 3.165, "c": 6.682}, "sites": [["Sc", "2g", 0, 0, 0.2552], ["Fe", "1c", 0.5, 0.5, 0], ["Rh", "1d", 0.5, 0.5, 0.5]], "relaxed_in": "r²SCAN", "before_relaxation": {"source": "a calculated one from the Alexandria database", "space_group": "P4/mmm", "cell": {"a": 3.17, "c": 6.376}, "sites": [["Sc", "2g", 0, 0, 0.2402], ["Fe", "1c", 0.5, 0.5, 0], ["Rh", "1d", 0.5, 0.5, 0.5]]}}, "values": {"formation_energy_eV_per_atom": -0.483, "energy_above_hull_meV_per_atom": 123, "cohesive_energy_eV_per_atom": 5.02, "band_gap_eV": 0.0, "states_at_fermi_level_per_eV_per_atom": 0.85, "unenhanced_sommerfeld_coefficient_mJ_per_K2_per_mol_of_atoms": 2.0, "density_g_per_cm3": 6.17, "volume_Å3_per_atom": 16.74, "magnetic_order": "ferromagnetic", "kind_of_order_is_decided_in_this_method": true, "net_moment_μB_per_formula_unit": 1.52, "dimensions_of_bonding": 3, "is_polar": false, "nearest_neighbours_Å": {"Sc–Rh": 2.77, "Sc–Fe": 2.81}, "neighbours": {"Sc": "4 Rh at 2.77 Å, 4 Fe at 2.81 Å and 6 Sc (4 at 3.17, 1 at 3.27 and 1 at 3.41 Å)", "Fe": "8 Sc at 2.81 Å and 4 Fe at 3.17 Å", "Rh": "8 Sc at 2.77 Å and 4 Rh at 3.17 Å"}, "shortest_distances_of_other_pairs_Å": {"Fe–Rh": 3.34}, "lowest_mixture_of_other_formulas": [{"formula": "ScFe2", "space_group": "Fd-3m", "share_of_atoms": 0.375, "formation_energy_eV_per_atom": -0.164, "structure_is_from": "the Materials Project"}, {"formula": "ScRh", "space_group": "Pm-3m", "share_of_atoms": 0.357, "formation_energy_eV_per_atom": -1.075, "structure_is_from": "the Materials Project"}, {"formula": "Sc11Rh4", "space_group": "Fm-3m", "share_of_atoms": 0.268, "formation_energy_eV_per_atom": -0.601, "structure_is_by_analogy": true}], "energy_above_that_mixture_meV_per_atom": 123}, "notes_on_the_results": {"notes": ["Another structure of this formula, one built by analogy with a form of Sc₂RuRh, in space group Fm-3m, lies 27 meV per atom above the crystal."]}, "run_times": {"relaxation_and_ground_state": ["The learned potential PET-OMat, first guess at the structure, which DFT may not use (4 atoms): 8 s on 4 vCPUs (AMD EPYC).", "r²SCAN single point, 12 runs: from 6 s (4 atoms, 150 k-points, spin-polarised) to 33 s (8 atoms, 676 k-points, spin-polarised) on 4 vCPUs (Intel Xeon), summing to 3.3 min.", "r²SCAN single point, 2 runs (spin-polarised): 18 s (16 atoms, 128 k-points, light settings) and 19 s (8 atoms, 640 k-points) on 16 vCPUs (Intel Xeon).", "r²SCAN relaxation, 2 runs (4 atoms, 576 k-points): 13 s (6 steps) and 27 s (spin-polarised, 7 steps) on 4 vCPUs (Intel Xeon).", "r²SCAN relaxation, 6 runs (spin-polarised): from 7 s (8 atoms, 288 k-points, 5 steps) to 24 s (8 atoms, 640 k-points, 4 steps) on 16 vCPUs, summing to 87 s.", "r²SCAN single point with band energies (4 atoms, 3,150 k-points, bands at 288 k-points, spin-polarised): 6 s on 16 vCPUs (AMD EPYC).", "Together these used 51 vCPU-minutes."]}}